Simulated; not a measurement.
{"formula": "Np2N2Se", "space_group": "P-3m1", "property": "altermagnetism and spin splitting", "method": {"name": "r²SCAN", "program": "dft", "known_error": "Its classing of a given order agreed with a second analysis for all 137 antiferromagnets in our tests, so it is as sure as the calculated order and structure."}, "notes": ["In the calculated order, spins are opposed in all of the Np–Np pairs at 3.63 Å and in none at 3.83 Å. The real crystal's pattern can be another.", "The values leave out spin–orbit coupling.", "The remaining notes are on the crystal's structure and ground state.", "A partly filled 5f shell has several states in r²SCAN, and a calculation can end in one that is up to 0.1 eV per atom above the lowest, with another gap and another ranking of the magnetic orders.", "The moments on neptunium are the spins alone, without the orbital moment, which opposes the spin and is usually as large or larger. The real moments on neptunium, and their order, may be quite different, or they may vanish.", "r²SCAN puts the filled 5f levels of neptunium too high and the empty ones too low, so the real gap may be much wider than r²SCAN's.", "With spin–orbit coupling a gap in r²SCAN is usually too narrow, so it needn't be nearer the real one than the gap without.", "r²SCAN can choose the wrong magnetic order, or give one to a crystal that really has none."], "caution": "The crystal's structure or ground state is in some doubt; see the notes after the results.", "values": {"is_altermagnet": false, "largest_spin_moment_within_a_sphere_μB": 2.53}, "structure": {"cell": {"a": 3.826, "c": 7.026}, "sites": [["Np", "2d", "1/3", "2/3", 0.2955], ["N", "2d", "1/3", "2/3", 0.6274], ["Se", "1a", 0, 0, 0]], "relaxed_in": "r²SCAN", "starting_structure": "a calculated one, made by putting other elements into a structure from the Materials Project or the Crystallography Open Database and relaxing it with the learned potential PET-OMat"}, "ground_state": {"method": "r²SCAN", "program": "dft", "energy_above_hull_meV_per_atom": 0, "magnetic_order": "antiferromagnetic"}, "notes_on_the_results": {"notes": ["It isn't an altermagnet, since an inversion takes one spin's atoms to the other's, which makes the two spins' bands the same at every k-point. None of the orders that were searched is one.", "The remaining notes are on the crystal's structure and ground state.", "Against the structure on which the magnetic orders were first compared, the lowest one's relaxation strains the crystal by up to 2.1%."]}}